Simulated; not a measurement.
{"formula": "CaMg3SiN4", "space_group": "I4_1/a", "property": "point defect", "of": {"defect": "Li on Mg's site", "site": ["Mg", "16f", 0.0155, 0.0886, 0.0605]}, "method": {"name": "HSE06 supercell at one k-point, with the atoms held where r²SCAN left them after a search in PBEsol, and corrected for its size", "program": "VASP 6.6.1, with our DFT code for the band gap and the permittivities, and pydefect 0.10.1 for the correction", "known_error": "Only two deep acceptors' levels were checked, which were 0.06 and 0.13 eV deeper than measured; it binds localised holes less deeply than our study in r²SCAN, by up to 2 eV in the widest gaps."}, "notes": ["Only the nearest neighbours are listed, so longer bonds may be left out.", "The remaining notes are on the crystal's structure and ground state.", "The gap in r²SCAN is typically 20 to 30% too narrow, by our tests."], "caution": "Some of these results are doubtful; see the notes after them.", "structure": {"origin_choice": 2, "cell": {"a": 11.376, "c": 13.413}, "sites": [["Ca", "16f", 0.2255, 0.0148, 0.4037], ["Mg", "16f", 0.0067, 0.3841, 0.3221], ["Mg", "16f", 0.0155, 0.0886, 0.0605], ["Mg", "16f", 0.0294, 0.094, 0.5612], ["Si", "16f", 0.0399, 0.0693, 0.8032], ["N", "16f", 0.0398, 0.3992, 0.9137], ["N", "16f", 0.0539, 0.4289, 0.699], ["N", "16f", 0.0877, 0.4226, 0.1843], ["N", "16f", 0.0992, 0.42, 0.4537]], "relaxed_in": "r²SCAN", "starting_structure": "a measured one from the Crystallography Open Database"}, "values": {"host_band_gap_eV": 3.7, "stable_charges": [0, -1], "further_charges_may_be_stable": true, "transition_levels": [{"charges": "0/-1", "above_valence_band_eV": 0.58, "below_conduction_band_eV": 3.12}]}, "ground_state": {"method": "r²SCAN", "program": "our DFT code", "energy_above_hull_meV_per_atom": 0, "magnetic_order": "none"}, "notes_on_the_results": {"notes": ["Charges from +3 to −1 were calculated, in a supercell of 72 atoms whose images lie 10.5 Å apart. There, at one mean-value k-point, away from Γ, VASP relaxed 16 defect structures with PBEsol, and then, with r²SCAN, the best at each charge that the defect held. A relaxation stops, often at its first step in the second functional, once it is predicted to gain under 4 meV more in the first or 8 meV in the second, and that gain is counted. One that runs out of steps may have up to 50 meV left. The size correction (after Kumagai and Oba) uses a static permittivity of 12.6 to 15.0 by axis. Of three sites it is on the one that is lowest at a charge of −1, by 0.26 and 0.33 eV in PBEsol. Its other charges were started only there, and on another site its levels may differ.", "VASP then ran HSE06 on two of the defect's structures and on the perfect cell, with the atoms held. Those are the states that were stable in r²SCAN or might become so, and the hybrid hasn't tested any other charge. The valence-band top is the perfect cell's highest level, moved by r²SCAN's step from its k-point to the true top, and the gap of 3.7 eV is HSE06's by our DFT code.", "As the Fermi level rises through the gap, the defect's charge goes from 0 to −1. (0/−1) lies 0.58 eV above the valence-band top and 3.12 eV below the conduction-band bottom. No positive state was found to be stable in the gap (but no starting structure put a second hole into the first one's distortion).", "Counting from the valence-band top, the study from r²SCAN's energies, in the same gap, has (0/−1) at 0.82 eV. That study's energy at a charge of 0 isn't plain r²SCAN's, whose self-interaction tends to spread a carrier. The trapped hole's energy is taken from its orbital, as calculated in the same structure without that carrier.", "At a charge of −1, it has 4 N at 1.93 to 2.36 Å, where Mg had 4 N at 1.97 to 2.20 Å. At a charge of 0, with one unpaired electron and 71% of the atoms' spin on two N, it has 4 N at 1.92 to 2.36 Å, where Mg had 4 N at 1.97 to 2.20 Å.", "With self-interaction taken out, the study in r²SCAN traps a hole 0.82 eV from the valence-band top, at a charge of 0. Methods can differ by half an eV or more on such a carrier, even on one structure.", "HSE06 often makes so wide a gap too narrow, by a few tenths of an eV or, in the widest, by over 2 eV, so levels may lie further from one edge or both than is given, and one just inside the true gap may be missed."]}, "run_times": {"this_property": ["Our DFT code, r²SCAN single point (72 atoms, 16 k-points): 9 s on 16 vCPUs (AMD EPYC).", "Our DFT code, HSE06 single point with band energies (72 atoms, 2×2×2 k-mesh, bands at 1 k-point): 2.9 min on 32 vCPUs (AMD EPYC).", "Our DFT code, r²SCAN single point with band energies (72 atoms, 3×3×3 k-mesh, bands at 4 k-points): 15 s on 16 vCPUs (AMD EPYC).", "Our DFT code, r²SCAN DFPT Γ-point phonons, permittivity and Born charges with their ground state (72 atoms, 16 k-points, further k-points of its own for the field's response): 6.1 min on 16 vCPUs (AMD EPYC).", "pydefect, finite-size charge corrections, 24 runs: 2 to 3 s each on 4 vCPUs, summing to 56 s.", "Its runs, timed or not, include those on the perfect crystal, and the semilocal search for the defect's structures."]}}